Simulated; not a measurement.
{"formula": "Y3Pd2Sn4", "space_group": "C2/m", "property": "electric field gradients and quadrupole couplings", "method": {"name": "r²SCAN", "program": "our DFT code", "known_error": "In our tests on 74 crystals, 83 quadrupole couplings of various elements lay typically 10% from the measured ones, and within 25% four times in five, though small ones can be far off."}, "notes": ["The gradients are for atoms at rest. Vzz is the tensor's principal value of largest size. A coupling is the size of eQVzz/h, for the isotope's tabulated quadrupole moment Q (Stone, IAEA, INDC(NDS)-0833, 2021). A site's number counts its element's sites in the structure's order.", "Spin–orbit coupling is left out, which can move the gradients at and beside Sn. In our tests it moved some heavy elements' by next to nothing, and Bi's in Bi₂Se₃ by over half.", "The gradient at Pd is what is left of large parts that cancel. In our repeats of gradients over 0.3 × 10²¹ V/m² that passed our other checks, our DFT code's and VASP's sizes differed by over a quarter at 3 of 36 sites of Pd and 12 of 55 of Pt."], "caution": "Some of these results are doubtful; see the notes after them.", "values": {"sites": {"Y1": {"Vzz_1e21_V_per_m2": 9.84, "asymmetry": 0.25}, "Y2": {"Vzz_1e21_V_per_m2": 4.05, "asymmetry": 0.95}, "Pd": {"Vzz_1e21_V_per_m2": 2.49, "asymmetry": 0.95, "Vzz_axis": "along its bonds to Sn and Y", "isotope": "105Pd", "quadrupole_coupling_size_MHz": 39.8, "highest_NQR_line_MHz": 10.6}, "Sn1": {"Vzz_1e21_V_per_m2": 8.73, "asymmetry": 0.84}, "Sn2": {"Vzz_1e21_V_per_m2": -10.1, "asymmetry": 0.63}}}, "structure": {"cell": {"a": 11.275, "b": 4.735, "c": 8.702, "beta": 111.74}, "sites": [["Y", "2a", 0, 0, 0], ["Y", "4i", 0.328, 0, 0.3466], ["Pd", "4i", 0.4485, 0, 0.7628], ["Sn", "4i", 0.0663, 0, 0.3917], ["Sn", "4i", 0.3087, 0, 0.96]], "relaxed_in": "r²SCAN", "starting_structure": "a guess, made by putting other elements into a known structure and scaling its cell"}, "ground_state": {"method": "r²SCAN", "program": "our DFT code", "energy_above_hull_meV_per_atom": 75, "magnetic_order": "none"}, "notes_on_the_results": {"notes": ["By Löwdin's projections, Pd's d orbitals hold 9.34 electrons, and dxy + dx²−y² − (dxz + dyz)/2 − dz² is +0.01, with z along the axis of Vzz. These counts move charge from anions to cations, so they compare only between sites with like neighbours, and to about 0.03 electron. A positive imbalance makes Vzz more positive, but uneven p orbitals, which aren't counted, often outweigh it.", "At Y1, Y2, Sn1 and Sn2, a coarser mesh of k-points may change the gradient by up to a quarter, or by 0.04 × 10²¹ V/m² where it is small.", "Where the asymmetry is near 1, Vzz's sign and axis say little.", "The remaining notes are on the crystal's structure and ground state.", "The crystal's relaxation moved far from the starting structure."]}, "run_times": {"this_property": ["Our DFT code, r²SCAN single point with electric field gradients, 2 runs (9 atoms): 32 s (972 k-points) and 52 s (1,920 k-points) on 16 vCPUs (Intel Xeon).", "Our DFT code, r²SCAN single point (9 atoms, 480 k-points): 34 s on 16 vCPUs (Intel Xeon).", "Together these used 31 vCPU-minutes."]}}